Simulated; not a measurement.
{"formula": "FrAmI3", "space_group": "Cmcm", "property": "band gap", "method": {"name": "HSE06, without phonons or spin–orbit coupling", "program": "our DFT code", "known_error": "We have no test on such magnets, and in our tests on four magnetic dioxides of actinides HSE06 missed the measured gap by 0.3 eV on average."}, "notes": ["The least direct gap is taken within one spin.", "With americium this gap may depend on the code: in our one test, of its diiodide, VASP's was 0.4 eV narrower than our DFT code's.", "Spin–orbit coupling, which is left out, splits the 5f bands of americium, and may change this gap markedly.", "HSE06 with spin–orbit coupling isn't set up here for magnets.", "Coordinates of k are in the reciprocal axes of the conventional cell.", "The remaining notes are on the crystal's structure and ground state.", "Nearly all the compounds of Am and Fr from which the hull is built are copies of like elements' compounds, so a missing competing phase is likelier than usual.", "A partly filled 5f shell has several states in r²SCAN, and a calculation can end in one that is up to 0.1 eV per atom above the lowest, with another gap and another ranking of the magnetic orders. In our tests against measurement, r²SCAN bound trivalent americium too weakly, by about 0.8 eV for each Am atom, and tetravalent by 0.4. So it can make americium divalent where it really isn't.", "The ground state's moments on americium are the spins alone, without the orbital moments that spin–orbit coupling brings. In trivalent americium, the usual kind, the orbital moment cancels the spin, so americium may really have no moment.", "r²SCAN puts the filled 5f levels of americium too high and the empty ones too low, so the real gap may be much wider than r²SCAN's, as it was by 1.5 to 2 eV in our tests of three dioxides.", "The ground state's two gaps alone don't show whether spin–orbit coupling has inverted the bands.", "r²SCAN+rVV10 can choose the wrong magnetic order, or give one to a crystal that really has none."], "caution": "The crystal's structure or ground state is in some doubt; see the notes after the results.", "structure": {"cell": {"a": 4.72, "b": 15.635, "c": 12.47}, "sites": [["Fr", "4c", 0, 0.252, 0.25], ["Am", "4a", 0, 0, 0], ["I", "4c", 0, 0.9529, 0.25], ["I", "8f", 0, 0.3619, 0.5406]], "relaxed_in": "r²SCAN+rVV10", "starting_structure": "a guess, made by putting other elements into another crystal's structure, with its cell estimated from like compounds, by learned potentials and a fit to DFT's volumes"}, "values": {"band_gap_eV": 2.1, "gap_type": "indirect", "valence_top_at": "Γ", "conduction_bottom_at": "zone-boundary point k = (0, 1, 0)", "least_direct_gap_eV": 2.13, "least_direct_gap_at": "zone-boundary point k = (0, 1, 0)", "band_gap_with_spin_orbit_eV": null}, "ground_state": {"method": "r²SCAN+rVV10", "program": "our DFT code", "energy_above_hull_meV_per_atom": 4, "band_gap_eV": 0.86, "band_gap_with_spin_orbit_eV": 0.22, "magnetic_order": "ferromagnetic", "kind_of_order_is_decided_in_this_method": false}, "notes_on_the_results": {"notes": ["Both edges belong to the majority spin.", "The remaining notes are on the crystal's structure and ground state.", "The magnetic order is undecided, since the lowest states are too close to rank with confidence.", "The gap depends on the order: in r²SCAN+rVV10 and on the same k-points, another state, with opposed spins and no net moment, has a gap that is 0.14 eV wider."]}, "run_times": {"this_property": ["Our DFT code, HSE06 single point with band energies (10 atoms, 12 k-points, bands at 4 k-points, spin-polarised): 3.1 min on 32 vCPUs (Intel Xeon).", "Our DFT code, PBEsol+U single point (10 atoms, 6 k-points, spin-polarised): 17 s on 4 vCPUs (Intel Xeon).", "Our DFT code, HSE06 single point (10 atoms, 12 k-points, spin-polarised): 2.9 min on 16 vCPUs (Intel Xeon).", "Together these used 2.5 vCPU-hours."]}}